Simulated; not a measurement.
{"material": "amorphous Al₅₄Hf₄₆ oxynitride with 17% N", "nominal_atomic_percent": {"Al": 20.81, "Hf": 17.73, "N": 10.45, "O": 51.01}, "how_its_cells_were_made": "The learned potential PET-MAD-S 1.6 cooled 6 melts of about 97 atoms (starting temperature 3900 to 4400 K) at 86 to 97 K/ps, with its pressure corrected to DFT's, to 45% of their starting temperature, and then to 300 K in a few ps. VASP, in r²SCAN+rVV10 without spin, then relaxed each glass's atoms and volume at 0 K. Springs kept the hot anions from pairing. So fast a quench leaves more disorder than a real glass has, and the composition may really crystallise or unmix.", "cell": "Number 3 of 6. One cell's values scatter about the glass's.", "atoms_in_the_cell": {"Al": 20, "Hf": 17, "N": 10, "O": 49}, "structure": {"method": "A learned potential's quench, last relaxed in r²SCAN+rVV10 by our DFT code.", "cubic_cell_side_angstrom": 10.402, "positions_angstrom": {"Al": [[5.78, 6.49, 6.43], [6.48, 1.82, 1.01], [1.91, 8.04, 9.63], [5.35, 2.66, 5.39], [5.71, 1.86, 8.38], [10.09, 8.92, 7.45], [8.23, 2.18, 3.56], [5.3, 5.27, 3.55], [10.06, 9.95, 4.37], [3.68, 7.37, 7.6], [0.84, 6.17, 7.49], [3.69, 9.34, 2.79], [2.99, 10.25, 8.43], [9.87, 5.17, 4.25], [9.81, 3.96, 6.7], [8.17, 10.23, 9.39], [6.38, 8.07, 4.01], [6.3, 10.08, 2.53], [8.73, 7.9, 2.31], [3.97, 4.09, 7.63]], "Hf": [[0.4, 0.98, 8.82], [8.45, 5.0, 1.66], [2.02, 1.84, 5.73], [0.73, 10.14, 1.42], [2.36, 6.73, 2.15], [7.99, 6.92, 9.27], [8.6, 7.08, 5.95], [0.78, 3.19, 2.43], [3.59, 1.35, 0.64], [5.0, 4.69, 0.23], [1.45, 4.38, 9.92], [8.24, 3.2, 9.47], [1.93, 8.64, 5.48], [5.12, 10.01, 5.94], [5.27, 8.46, 0.15], [8.2, 1.36, 6.4], [2.54, 5.0, 4.92]], "N": [[2.27, 6.88, 6.45], [10.24, 8.57, 5.62], [5.27, 0.07, 1.05], [9.17, 0.07, 7.83], [9.6, 7.21, 7.88], [3.66, 8.51, 9.13], [5.14, 9.51, 3.93], [9.26, 3.73, 3.23], [6.41, 0.69, 7.07], [7.03, 8.44, 2.36]], "O": [[7.03, 2.48, 4.88], [10.23, 2.64, 9.67], [3.44, 3.99, 9.27], [8.33, 3.09, 7.46], [4.1, 1.38, 5.33], [6.09, 3.46, 9.36], [1.7, 6.37, 9.12], [1.38, 8.14, 0.89], [7.2, 1.29, 9.74], [7.38, 8.55, 5.38], [8.68, 5.07, 5.69], [4.25, 1.05, 9.06], [8.94, 6.51, 3.45], [6.12, 6.4, 4.67], [0.02, 2.35, 6.26], [3.7, 6.04, 3.53], [2.38, 8.36, 3.58], [1.27, 0.21, 4.79], [3.21, 9.74, 6.66], [0.32, 4.57, 8.15], [9.95, 9.13, 2.78], [8.86, 0.78, 4.56], [4.96, 2.79, 1.19], [4.02, 8.0, 1.65], [8.27, 5.06, 9.9], [1.93, 3.15, 4.1], [2.01, 1.27, 7.71], [8.82, 6.97, 0.83], [1.2, 9.16, 8.35], [0.15, 4.7, 1.03], [2.09, 2.85, 0.88], [5.87, 6.51, 10.08], [0.57, 5.14, 5.73], [4.65, 4.07, 4.63], [7.79, 3.13, 1.07], [0.09, 1.37, 2.34], [5.23, 3.04, 7.11], [2.68, 3.73, 6.51], [9.69, 10.27, 10.38], [1.94, 0.34, 10.1], [4.53, 5.74, 7.4], [6.22, 5.12, 2.06], [3.12, 5.43, 0.86], [2.68, 0.23, 2.13], [7.19, 8.81, 9.58], [7.23, 1.17, 2.49], [1.15, 5.53, 3.35], [7.19, 6.54, 7.39], [5.0, 8.04, 6.59]]}}, "density": {"method": "The volume that VASP's r²SCAN+rVV10 gave after the learned potential's quench.", "known_error": "It was 4% from the measured density (root mean square) in 45 oxide glasses and dense films.", "g_per_cm3": 6.64}, "thermal_conductivity": {"method": "Calculated by the harmonic theory of Allen and Feldman, in r²SCAN+rVV10 without spin, by our plane-wave PAW DFT code. That relaxed the cell's atoms again at its volume, to 0.003 eV/Å, and found its force constants by perturbation theory, at 500 eV and Γ. They were interpolated to 4×4×4 wavevectors, with the long-ranged forces of the Born charges. A mode's diffusivity sums its couplings to the others by the heat flux, and we gave that sum's delta function a Gaussian's standard deviation of 1.4 meV, which is four spacings of the lower half of the modes. The modes have Bose–Einstein statistics, and the structure is frozen at every temperature. Anharmonicity, the long free paths of sound waves, any electrons' heat and a film's interfaces are left out.", "known_error": "It usually reads low, and it failed its check on films. For about 55 bulk oxide glasses at room temperature, it gave a median 0.8 of the measured value, and 0.65 to 1.1 for eight in ten. About a quarter of those were measured as diffusivities, which we multiplied by our own heat capacities. For 19 oxide and nitride films the median was 0.8 too, but that range was 0.5 to 1.6, and it predicted the changes between one laboratory's films no better than assuming none. In–Zn and In–Ga–Zn oxides read 0.45 to 0.75, and no oxide of Hf or Zr could be checked. Other temperatures are nearly unchecked, and the cold values can be much lower still, as Si₃N₄'s was at 100 K.", "at_300_k_w_per_m_k": 0.84, "along_x_y_and_z_at_300_k_w_per_m_k": [0.78, 0.906, 0.835], "by_temperature_w_per_m_k": {"100 K": 0.353, "150 K": 0.523, "200 K": 0.66, "250 K": 0.763, "300 K": 0.84, "400 K": 0.94, "500 K": 0.997, "600 K": 1.03}}, "dielectric_response": {"method": "Perturbation theory in r²SCAN+rVV10 by our DFT code, on a shifted 2×2×2 mesh, with the ions' part from the harmonic modes at Γ. One soft mode can dominate that part in a cell.", "known_error": "These weren't themselves checked against measurements. In 356 oxide cells both constants were a median 2% above those of a method in VASP, whose static constant erred by about 25% against measured oxides. That one was 1.6 to 1.8 times too high for five of nine films with much La or Zr, and only 0.4 to 0.6 of the four highest measured constants, those of Nb₂O₅, SrTa₂O₆, LaLuO₃ and a bismuth borate.", "electronic_dielectric_constant": 3.97, "static_dielectric_constant": 16.1, "mean_born_charges_e": {"Al": 2.83, "Hf": 4.81, "N": -2.62, "O": -2.29}}, "run_times": ["r²SCAN+rVV10 relaxation, perturbation theory with a field and Allen–Feldman sums in our DFT code (96 atoms): 585 s on 16 vCPUs (AMD EPYC)."]}